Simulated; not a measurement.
{"material": "Bi(0001) on W₅Si₃(101) (W₅Si₃ structure)", "family": "metal films on silicides and a germanide", "design": {"metal": "Bi(0001)", "substrate": "W5Si3(101)"}, "interface": "Bi(0001) on W₅Si₃(101) (W₅Si₃ structure)", "metal_structure": "α-arsenic", "model": "A clean film on a clean face, at 0 K. It is strained to a common cell with at least six of its atoms to a layer, and never to a smaller one or a multiple of that, even where the two lattices match, so it usually meets the face at many different sites. The work of adhesion is the work to part them, or twice the metal's surface energy if that is less. The contact angle follows from it by the Young–Dupré equation.", "method": "r²SCAN+rVV10 with PAW at 450 eV, in the DFT code. The learned potential PET-MAD searched for the face's reconstruction and the film's placing, and DFT relaxed the lowest that it found, with the ceramic's lower half held and the film's outer layers rigid. There is no dipole correction. Each material's crystal and surface energy, and an insulator's band edges, were calculated once beforehand, and aren't among this design's timed runs.", "check_against_measurements": {"summary": "No measurement of wetting was found for these crystals, so the values are unchecked. On insulating oxides and halides, the same method's changes were 0.73 J/m² off, against 0.84 for predicting none.", "properties": {}}, "warnings": ["To fit the cell, the film is strained by over 7% in one direction, far more than a thick film would hold. The work to part is that strained film's, while the metal's surface energy, which sets the contact angle and caps the work of adhesion, is the unstrained one.", "There is no spin–orbit coupling, which weakens the bonds of metallic bismuth, and lowers the conduction edge of a compound of lead or bismuth."], "caution": "Some of these results are doubtful; see the notes after them.", "work_of_adhesion_J_per_m2": 0.62, "work_to_part_J_per_m2": 1.38, "work_to_part_before_sides_relax_J_per_m2": 1.88, "work_to_part_by_PET_MAD_J_per_m2": 0.99, "given_back_as_sides_relax_J_per_m2": {"film": 0.36, "ceramic": 0.14}, "contact_angle_degrees": 0, "metal_surface_energy_J_per_m2": 0.31, "ceramic_surface_energy_mean_of_both_faces_J_per_m2": 2.68, "first_layer_above_highest_ceramic_atom_angstrom": 2.15, "first_layer_to_nearest_ceramic_atom": {"Bi–W": {"least_angstrom": 2.85, "mean_angstrom": 2.96, "film_atoms": 6, "film_atoms_near_the_least": 6, "near_means_within_angstrom": 0.35}, "Bi–Si": {"least_angstrom": 3.01, "mean_angstrom": 3.35, "film_atoms": 6, "film_atoms_near_the_least": 4, "near_means_within_angstrom": 0.35}}, "in_the_top_angstrom_of_a_cell_of_the_bare_face": "4 W and 3 Si", "area_angstrom2": 103.6, "film_principal_strains": [0.0839, -0.0998], "angle_as_laid_between_film_shortest_in_plane_bond_and_face_shortest_repeat_degrees": 0.0, "k_mesh": [4, 2, 1], "crystals": ["W₅Si₃ is indexed in I4/mcm, with a = 9.601 Å, c = 4.930 Å, as DFT relaxed it. It started from the Materials Project's entry mp-31219, which PET-MAD relaxed first.", "Bi is indexed in R-3m, with a = 4.521 Å, c = 12.034 Å, as DFT relaxed it. It started from the Crystallography Open Database's entry 9009658, which PET-MAD relaxed first."], "structure_relaxed_by_PET_MAD": {"cell_angstrom": [[7.222, 0.0, 0.0], [-1.683, 14.346, 0.0], [0.0, 0.0, 30.748]], "elements": ["W", "W", "Si", "Si", "W", "W", "Si", "Si", "W", "W", "W", "W", "Si", "Si", "W", "W", "W", "W", "Si", "Si", "W", "W", "Si", "Si", "W", "W", "W", "W", "Si", "Si", "W", "W", "W", "W", "Si", "Si", "W", "W", "Si", "Si", "W", "W", "W", "W", "Si", "Si", "W", "W", "W", "W", "Si", "Si", "W", "W", "Si", "Si", "W", "W", "W", "W", "Si", "Si", "W", "W", "Bi", "Bi", "Bi", "Bi", "Bi", "Bi", "Bi", "Bi", "Bi", "Bi", "Bi", "Bi", "Bi", "Bi", "Bi", "Bi", "Bi", "Bi", "Bi", "Bi", "Bi", "Bi", "Bi", "Bi", "Bi", "Bi", "Bi", "Bi", "Bi", "Bi", "Bi", "Bi", "Bi", "Bi", "Bi", "Bi"], "positions_angstrom": [[3.711, 0.291, 5.5], [2.869, 7.464, 5.5], [0.559, 3.776, 5.663], [-0.282, 10.949, 5.663], [6.443, 1.521, 5.99], [5.602, 8.694, 5.99], [4.192, 2.75, 5.598], [3.351, 9.923, 5.598], [0.414, 6.308, 5.789], [-0.427, 13.481, 5.789], [2.89, 4.861, 6.21], [2.048, 12.034, 6.21], [5.059, 6.233, 5.819], [4.217, 13.406, 5.819], [1.922, 1.857, 6.641], [1.081, 9.03, 6.641], [5.704, 4.172, 7.206], [4.862, 11.345, 7.206], [1.93, 6.823, 7.795], [1.088, 13.996, 7.795], [4.795, 1.151, 7.948], [3.953, 8.324, 7.948], [3.437, 3.334, 8.071], [2.595, 10.507, 8.071], [-0.639, 6.922, 8.001], [-1.481, 14.095, 8.001], [1.049, 4.452, 8.242], [0.208, 11.625, 8.242], [-0.186, 2.312, 8.461], [-1.028, 9.485, 8.461], [3.961, 5.775, 8.833], [3.12, 12.948, 8.833], [2.052, 1.664, 9.479], [1.209, 8.846, 9.463], [6.192, 5.13, 9.859], [5.36, 12.313, 9.861], [4.928, 2.969, 10.088], [4.095, 10.144, 10.095], [2.579, 4.105, 10.242], [1.736, 11.282, 10.24], [6.626, 0.511, 10.303], [5.755, 7.678, 10.299], [1.216, 6.266, 10.333], [0.401, 13.458, 10.35], [4.093, 0.61, 10.584], [3.201, 7.798, 10.579], [0.269, 3.277, 11.04], [-0.561, 10.483, 11.022], [4.048, 5.618, 11.657], [3.245, 12.746, 11.616], [1.061, 1.162, 12.223], [0.25, 8.365, 12.094], [3.169, 2.594, 12.13], [2.324, 9.817, 12.185], [1.758, 4.694, 12.609], [0.933, 11.914, 12.67], [5.645, 1.248, 12.61], [4.73, 8.267, 12.617], [-0.462, 5.952, 12.388], [-1.303, 13.08, 12.376], [5.476, 3.756, 12.603], [4.677, 10.818, 12.586], [3.191, 0.021, 12.993], [2.27, 7.134, 13.003], [3.945, 13.392, 14.51], [9.476, 9.426, 15.078], [4.66, 16.902, 15.431], [8.038, 14.627, 15.759], [4.713, 21.845, 14.947], [8.435, 19.908, 15.479], [5.43, 14.542, 17.269], [9.348, 12.107, 17.146], [5.721, 19.441, 16.818], [9.312, 17.103, 17.004], [6.963, 10.28, 16.94], [9.543, 22.217, 17.118], [7.049, 12.956, 19.624], [3.719, 10.565, 19.624], [6.488, 17.739, 19.624], [3.158, 15.348, 19.624], [5.927, 22.521, 19.624], [2.597, 20.13, 19.624], [4.642, 12.956, 21.237], [8.534, 10.565, 21.237], [4.081, 17.739, 21.237], [7.973, 15.348, 21.237], [3.52, 22.521, 21.237], [7.412, 20.13, 21.237], [5.565, 15.348, 23.635], [9.457, 12.956, 23.635], [5.004, 20.13, 23.635], [8.896, 17.739, 23.635], [6.126, 10.565, 23.635], [8.335, 22.521, 23.635], [7.049, 12.956, 25.248], [3.719, 10.565, 25.248], [6.488, 17.739, 25.248], [3.158, 15.348, 25.248], [5.927, 22.521, 25.248], [2.597, 20.13, 25.248]]}, "structure_relaxed_by_DFT": {"cell_angstrom": [[7.222, 0.0, 0.0], [-1.683, 14.346, 0.0], [0.0, 0.0, 30.748]], "elements": ["W", "W", "Si", "Si", "W", "W", "Si", "Si", "W", "W", "W", "W", "Si", "Si", "W", "W", "W", "W", "Si", "Si", "W", "W", "Si", "Si", "W", "W", "W", "W", "Si", "Si", "W", "W", "W", "W", "Si", "Si", "W", "W", "Si", "Si", "W", "W", "W", "W", "Si", "Si", "W", "W", "W", "W", "Si", "Si", "W", "W", "Si", "Si", "W", "W", "W", "W", "Si", "Si", "W", "W", "Bi", "Bi", "Bi", "Bi", "Bi", "Bi", "Bi", "Bi", "Bi", "Bi", "Bi", "Bi", "Bi", "Bi", "Bi", "Bi", "Bi", "Bi", "Bi", "Bi", "Bi", "Bi", "Bi", "Bi", "Bi", "Bi", "Bi", "Bi", "Bi", "Bi", "Bi", "Bi", "Bi", "Bi", "Bi", "Bi"], "positions_angstrom": [[3.711, 0.291, 5.5], [2.869, 7.464, 5.5], [0.559, 3.776, 5.663], [-0.282, 10.949, 5.663], [6.443, 1.521, 5.99], [5.602, 8.694, 5.99], [4.192, 2.75, 5.598], [3.351, 9.923, 5.598], [0.414, 6.308, 5.789], [-0.427, 13.481, 5.789], [2.89, 4.861, 6.21], [2.048, 12.034, 6.21], [5.059, 6.233, 5.819], [4.217, 13.406, 5.819], [1.922, 1.857, 6.641], [1.081, 9.03, 6.641], [5.704, 4.172, 7.206], [4.862, 11.345, 7.206], [1.93, 6.823, 7.795], [1.088, 13.996, 7.795], [4.795, 1.151, 7.948], [3.953, 8.324, 7.948], [3.437, 3.334, 8.071], [2.595, 10.507, 8.071], [-0.639, 6.922, 8.001], [-1.481, 14.095, 8.001], [1.049, 4.452, 8.242], [0.208, 11.625, 8.242], [-0.186, 2.312, 8.461], [-1.028, 9.485, 8.461], [3.961, 5.775, 8.833], [3.12, 12.948, 8.833], [2.057, 1.671, 9.482], [1.2, 8.86, 9.469], [6.21, 5.169, 9.879], [5.384, 12.332, 9.845], [4.967, 3.028, 10.088], [4.127, 10.181, 10.101], [2.578, 4.125, 10.253], [1.746, 11.314, 10.255], [6.648, 0.531, 10.324], [5.754, 7.698, 10.31], [1.243, 6.3, 10.369], [0.435, 13.514, 10.368], [4.121, 0.666, 10.592], [3.208, 7.837, 10.583], [0.294, 3.302, 11.092], [-0.534, 10.535, 11.097], [4.059, 5.649, 11.649], [3.278, 12.798, 11.625], [1.066, 1.165, 12.272], [0.302, 8.332, 12.016], [3.171, 2.611, 12.128], [2.342, 9.835, 12.172], [1.814, 4.72, 12.658], [1.004, 11.928, 12.709], [5.696, 1.277, 12.622], [4.785, 8.29, 12.598], [-0.495, 5.93, 12.391], [-1.282, 13.056, 12.359], [5.45, 3.762, 12.654], [4.655, 10.839, 12.669], [3.226, 0.034, 12.99], [2.274, 7.156, 13.03], [4.071, 13.445, 14.582], [9.476, 9.408, 15.046], [4.794, 17.126, 15.31], [8.128, 14.962, 15.704], [4.834, 21.89, 14.817], [8.308, 20.148, 15.624], [5.495, 14.755, 17.134], [9.351, 12.472, 17.127], [5.613, 19.669, 17.015], [9.452, 17.449, 16.904], [7.042, 10.496, 16.675], [9.737, 22.448, 17.124], [7.094, 12.932, 19.424], [3.764, 10.541, 19.424], [6.533, 17.714, 19.424], [3.202, 15.323, 19.424], [5.972, 22.497, 19.424], [2.642, 20.106, 19.424], [4.687, 12.932, 21.037], [8.578, 10.541, 21.037], [4.126, 17.714, 21.037], [8.018, 15.323, 21.037], [3.565, 22.497, 21.037], [7.456, 20.106, 21.037], [5.61, 15.323, 23.435], [9.502, 12.932, 23.435], [5.049, 20.106, 23.435], [8.941, 17.714, 23.435], [6.171, 10.541, 23.435], [8.38, 22.497, 23.435], [7.094, 12.932, 25.048], [3.764, 10.541, 25.048], [6.533, 17.714, 25.048], [3.202, 15.323, 25.048], [5.972, 22.497, 25.048], [2.642, 20.106, 25.048]]}, "work_of_adhesion_is_capped": "The calculated work to part is larger than the metal's own work of cohesion, so the work of adhesion is the latter. The work to part is the interface's, and a margin of under about 0.1 J/m² doesn't settle which would break first.", "notes_on_the_results": {"warnings": ["The first layer's atoms have moved sideways against one another by 0.8 Å in rms, so that layer has turned or rearranged under the rest of the film, and the results are for that structure. In PET-MAD this placing takes 0.99 J/m² to part, against a median of 1.16 for all 16.", "The ceramic's top, from which the height is taken, is at its highest W, and 0.20 Å above the bare face's. Of the atoms in its outer 1 Å, 2 of 8 W have risen by 0.16 to 0.21 Å and 2 of 6 Si have sunk by 0.32 to 0.57 Å. The rest have kept their heights within 0.1 Å."]}, "run_times": ["search of a film's placings with PET-MAD (100 atoms): 228 s on 16 vCPUs (AMD EPYC).", "r²SCAN+rVV10 relaxation of a slab, 5 runs (36 to 100 atoms): 62 to 715 s each on 16 vCPUs (AMD EPYC, Intel Xeon)."]}